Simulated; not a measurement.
{"formula": "NbVNi14", "space_group": "P4/mmm", "property": "electric field gradients and quadrupole couplings", "method": {"name": "r²SCAN", "program": "our DFT code", "known_error": "These runs use our DFT code's usual PAW data, as the ground state did."}, "notes": ["The gradients are for atoms at rest. Vzz is the tensor's principal value of largest size. A coupling is the size of eQVzz/h, for the isotope's tabulated quadrupole moment Q (Stone, IAEA, INDC(NDS)-0833, 2021). A site's number counts its element's sites in the structure's order.", "The remaining notes are on the crystal's structure and ground state.", "r²SCAN can give a metal moments that are too large, or that the real one lacks, and can choose the wrong order."], "caution": "Some of these results are doubtful; see the notes after them.", "structure": {"cell": {"a": 5.014, "c": 7.008}, "sites": [["Nb", "1a", 0, 0, 0], ["V", "1c", 0.5, 0.5, 0], ["Ni", "1b", 0, 0, 0.5], ["Ni", "1d", 0.5, 0.5, 0.5], ["Ni", "2e", 0, 0.5, 0.5], ["Ni", "2f", 0, 0.5, 0], ["Ni", "8r", 0.2538, 0.2538, 0.2544]], "relaxed_in": "r²SCAN", "starting_structure": "a calculated one from the Alexandria database"}, "values": {"sites": {"Nb": {"Vzz_1e21_V_per_m2": 0.52, "asymmetry": 0.31, "Vzz_axis": "at right angles to c (towards a neighbouring Ni)", "isotope": "93Nb", "quadrupole_coupling_size_MHz": 4.0, "highest_NQR_line_MHz": 0.661}, "V": {"Vzz_1e21_V_per_m2": -0.16, "asymmetry": 0.8, "isotope": "51V", "quadrupole_coupling_size_MHz": 0.201, "highest_NQR_line_MHz": 0.04}, "Ni1": {"Vzz_1e21_V_per_m2": 2.32, "asymmetry": 0.74, "isotope": "61Ni", "quadrupole_coupling_size_MHz": 9.1, "highest_NQR_line_MHz": 4.95}, "Ni2": {"Vzz_1e21_V_per_m2": 2.53, "asymmetry": 0.47, "isotope": "61Ni", "quadrupole_coupling_size_MHz": 9.9, "highest_NQR_line_MHz": 5.13}, "Ni3": {"Vzz_1e21_V_per_m2": 2.28, "asymmetry": 0.95, "isotope": "61Ni", "quadrupole_coupling_size_MHz": 8.94, "highest_NQR_line_MHz": 5.09}, "Ni4": {"Vzz_1e21_V_per_m2": -4.52, "asymmetry": 0.53, "isotope": "61Ni", "quadrupole_coupling_size_MHz": 17.7, "highest_NQR_line_MHz": 9.26}, "Ni5": {"Vzz_1e21_V_per_m2": 0.79, "asymmetry": 0.67, "isotope": "61Ni", "quadrupole_coupling_size_MHz": 3.09, "highest_NQR_line_MHz": 1.66}}}, "ground_state": {"method": "r²SCAN", "program": "our DFT code", "energy_above_hull_meV_per_atom": 34, "magnetic_order": "ferrimagnetic"}, "notes_on_the_results": {"notes": ["At Nb, a coarser mesh of k-points changes the gradient by 10%.", "The gradient at Ni1, Ni2, Ni3, Ni4 and Ni5 is less sure than the known error says. In our repeats of gradients over 0.3 × 10²¹ V/m² that passed our other checks, our DFT code's and VASP's sizes differed by over a quarter at 17 of 48 sites of Ni, against 4% of the sites of most other elements.", "At V, Ni1, Ni2, Ni3, Ni4 and Ni5, a coarser mesh of k-points may change the gradient by up to a quarter, or by 0.04 × 10²¹ V/m² where it is small.", "The gradients are those of the magnetic state, whose order, uneven filling of the orbitals or slight distortion can give a site a gradient or an asymmetry that the structure's symmetry forbids. Where it makes a site's atoms differ, the largest is given. Vzz runs from −1.18 to +2.28 at Ni3 and from −4.52 to −4.08 at Ni4. An NQR line leaves out the hyperfine field of that order, which would split it.", "Where the asymmetry is near 1, Vzz's sign and axis say little."]}, "run_times": {"this_property": ["Our DFT code, r²SCAN single point with electric field gradients (16 atoms, 1,120 k-points, spin-polarised): 3.6 min on 16 vCPUs (Intel Xeon).", "Our DFT code, r²SCAN single point with electric field gradients on a coarser k-mesh as a check (16 atoms, 490 k-points, spin-polarised): 2.1 min on 16 vCPUs (Intel Xeon).", "Together these used 92 vCPU-minutes."]}}